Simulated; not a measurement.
{"formula": "CsICl2", "space_group": "R-3m", "property": "Bader charges", "method": {"name": "r²SCAN+rVV10, with Bader's analysis of the density", "program": "our DFT code", "known_error": "In our tests on over 100 crystals, our DFT code's and VASP's mean charges of an element differed by 0.01 e in the median, and by about 0.3 e at most, in perchlorates, where our DFT code's match a calculation with all the electrons."}, "notes": ["A Bader charge is not an oxidation state: in a salt it's usually smaller, and in an alloy it also counts how the atoms share the space.", "Our own script averages the atoms' charges, and gives any maximum of the density on a bond between two like atoms of a non-metal or metalloid to those atoms.", "The values leave out spin–orbit coupling.", "The remaining notes are on the crystal's structure and ground state.", "The gap of a halide in r²SCAN+rVV10 is typically 25 to 35% too narrow, by our tests."], "values": {"mean_charges_e": {"Cs": 0.87, "I": 0.3, "Cl": -0.59}, "mean_basin_volumes_Å3": {"Cs": 36.8, "I": 38.9, "Cl": 30.7}}, "structure": {"cell": {"a": 6.219, "c": 12.279}, "sites": [["Cs", "3a", 0, 0, 0], ["I", "3b", 0, 0, 0.5], ["Cl", "6c", 0, 0, 0.2919]], "relaxed_in": "r²SCAN+rVV10", "starting_structure": "a measured one from the Crystallography Open Database"}, "ground_state": {"method": "r²SCAN+rVV10", "program": "our DFT code", "energy_above_hull_meV_per_atom": 0, "magnetic_order": "none"}, "run_times": {"this_property": ["Our DFT code, r²SCAN+rVV10 single point with Bader charges (4 atoms, 7×7×7 k-mesh): 6 s on 4 vCPUs (AMD EPYC)."]}}